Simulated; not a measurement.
{"material": "amorphous Zr₀.₉P₀.₁O₂.₀₅ on Ge", "family": "amorphous insulators on silicon, germanium and other cubic channels", "design": {"channel": "Ge", "host": "Zr", "guest": "P", "share": 0.1, "nitrogen": 0}, "what": "one periodic stack of amorphous Zr₀.₉P₀.₁O₂.₀₅ and Ge(001), with two interfaces", "formula": "Zr36Ge88O98P4", "method": "A stack is periodic, with two abrupt interfaces on Ge(001), and has no native oxide, interlayer, hydrogen or fixed charge. The insulator has just enough extra anions to take the electrons of the faces' cut bonds. The insulator was melted and quenched between the faces by the learned potential PET-MAD, with every mass set to 25 u, under restraints that keep the channel whole, its back bonds free of anions, the anions apart and the film unpolarised. Then r²SCAN relaxed it for up to about eight steps at one k-point, with the channel's inner planes held, and lined up the two sides by the potentials at their atoms. The insulator's edges are medians over 6 cells of the glass alone, which PET-MAD quenched and r²SCAN relaxed. They are from PBE0 with 1/ε∞ of exact exchange, in one snapshot of PET-MAD's zero-point and 300 K vibrations. The channel's edges are HSE06's at r²SCAN's lattice, with the valence edge raised as spin–orbit coupling raises r²SCAN's. The code is our DFT code, but for the channel's lattice and spin–orbit shift and the glass's ε∞, which are VASP's.", "check_against_measurements": {"summary": "This method failed its check, against internal photoemission from one group on 12 channels and photoemission from seven groups on silicon. Between channels, a change in the insulator's conduction edge over the channel's valence edge was 0.68 eV off (root mean square), where 0.5 was allowed and predicting no change gives 0.70. A change of insulator was 0.69 eV off for electrons, against 0.64, and 0.87 for holes, against 0.92. Without silica, both were about twice as far off as predicting no change. Against internal photoemission, the conduction edges of insulators other than silica lay 0.5 eV too low on silicon, on average, and 0.5 eV too high on germanium. Barriers for holes were 0.7 eV too high on average, and Al₂O₃'s and HfO₂'s on silicon 0.9 to 2.3 eV too high. Nine of the alloy channels weren't compared, SiGe among them. The channel's gap, which the barrier for electrons subtracts, is unchecked, as are the density, the permittivity and the bonds.", "properties": {}}, "caveats": ["The potential feels no long-range field, and it sets where the ions near the interface end up, and so the interface's dipole. Melting eight pairs again in r²SCAN moved their mean barriers by up to 0.7 eV, and the standard errors leave that out.", "A stack has a gap if r²SCAN gives it over 0.3 eV at its one k-point. The others are averaged in, and the mean is unsound if they are the majority.", "By our own rule, a cell is partly crystallised if its cations' strongest Bragg peak is over half a perfect crystal's. Glassy ones have 0.15 to 0.4 of it, and some lie between.", "The hybrid's gaps of these glasses can miss those of real films by about 2 eV either way. Silica's is 9.9 eV against a measured 8.9 (Afanas'ev and Stesmans, 2000)."], "this_stack": {"electron_barrier_ev": 2.082, "hole_barrier_ev": 3.095, "r2scan_gap_at_one_k_point_ev": 0.6}, "mean_of_all_stacks": {"electron_barrier_ev": 2.215, "hole_barrier_ev": 2.963, "percent_with_a_gap": 100.0}, "partly_crystallised": false, "strongest_bragg_peak_of_the_cations": 0.226, "mean_atom_of_the_channel_faces": {"bonds_to_insulator_anions": 2.188, "bonds_to_insulator_cations": 0.0, "bonds_along_the_face": 0.0, "share_with_under_four_bonds": 0.0}, "largest_force_left_ev_angstrom": 0.322, "quench_ps": 14.1, "structure_from_learned_potential": {"lattice_angstrom": [[11.361, 0.0, 0.0], [0.0, 11.361, 0.0], [0.0, 0.0, 30.599]], "sites_fractional": [["Ge", 0.9888, 0.9688, 0.4686], ["Ge", 0.274, 0.263, 0.4577], ["Ge", 0.9846, 0.4652, 0.4686], ["Ge", 0.2894, 0.7554, 0.4709], ["Ge", 0.4889, 0.975, 0.4753], ["Ge", 0.7918, 0.2349, 0.4786], ["Ge", 0.482, 0.4675, 0.4597], ["Ge", 0.7677, 0.7643, 0.4713], ["Ge", 0.1236, 0.3692, 0.4159], ["Ge", 0.3827, 0.109, 0.4201], ["Ge", 0.1388, 0.8665, 0.4241], ["Ge", 0.3756, 0.616, 0.4168], ["Ge", 0.6405, 0.3575, 0.4211], ["Ge", 0.8834, 0.1141, 0.4199], ["Ge", 0.6259, 0.8723, 0.4229], ["Ge", 0.8801, 0.6225, 0.4242], ["Ge", 0.9968, 0.2456, 0.3715], ["Ge", 0.2482, 0.9973, 0.3734], ["Ge", 0.0053, 0.7478, 0.3756], ["Ge", 0.2445, 0.5003, 0.3707], ["Ge", 0.5031, 0.2467, 0.3733], ["Ge", 0.747, 0.9989, 0.3739], ["Ge", 0.5007, 0.7493, 0.3733], ["Ge", 0.7487, 0.5012, 0.3743], ["Ge", 0.125, 0.125, 0.3249], ["Ge", 0.375, 0.375, 0.3249], ["Ge", 0.125, 0.625, 0.3249], ["Ge", 0.375, 0.875, 0.3249], ["Ge", 0.625, 0.125, 0.3249], ["Ge", 0.875, 0.375, 0.3249], ["Ge", 0.625, 0.625, 0.3249], ["Ge", 0.875, 0.875, 0.3249], ["Ge", 0.0, 0.0, 0.2785], ["Ge", 0.25, 0.25, 0.2785], ["Ge", 0.0, 0.5, 0.2785], ["Ge", 0.25, 0.75, 0.2785], ["Ge", 0.5, 0.0, 0.2785], ["Ge", 0.75, 0.25, 0.2785], ["Ge", 0.5, 0.5, 0.2785], ["Ge", 0.75, 0.75, 0.2785], ["Ge", 0.125, 0.375, 0.2321], ["Ge", 0.375, 0.125, 0.2321], ["Ge", 0.125, 0.875, 0.2321], ["Ge", 0.375, 0.625, 0.2321], ["Ge", 0.625, 0.375, 0.2321], ["Ge", 0.875, 0.125, 0.2321], ["Ge", 0.625, 0.875, 0.2321], ["Ge", 0.875, 0.625, 0.2321], ["Ge", 0.0, 0.25, 0.1856], ["Ge", 0.25, 0.0, 0.1856], ["Ge", 0.0, 0.75, 0.1856], ["Ge", 0.25, 0.5, 0.1856], ["Ge", 0.5, 0.25, 0.1856], ["Ge", 0.75, 0.0, 0.1856], ["Ge", 0.5, 0.75, 0.1856], ["Ge", 0.75, 0.5, 0.1856], ["Ge", 0.125, 0.125, 0.1392], ["Ge", 0.375, 0.375, 0.1392], ["Ge", 0.125, 0.625, 0.1392], ["Ge", 0.375, 0.875, 0.1392], ["Ge", 0.625, 0.125, 0.1392], ["Ge", 0.875, 0.375, 0.1392], ["Ge", 0.625, 0.625, 0.1392], ["Ge", 0.875, 0.875, 0.1392], ["Ge", 0.0011, 0.0047, 0.0925], ["Ge", 0.2447, 0.2561, 0.0907], ["Ge", 0.0098, 0.4965, 0.0887], ["Ge", 0.2495, 0.7493, 0.0922], ["Ge", 0.515, 0.9881, 0.0951], ["Ge", 0.7493, 0.2506, 0.0936], ["Ge", 0.4935, 0.5065, 0.0908], ["Ge", 0.754, 0.7472, 0.0912], ["Ge", 0.1367, 0.3821, 0.0345], ["Ge", 0.3852, 0.1197, 0.0582], ["Ge", 0.1336, 0.8857, 0.0479], ["Ge", 0.3658, 0.6277, 0.0411], ["Ge", 0.6214, 0.3752, 0.0489], ["Ge", 0.8775, 0.1311, 0.0468], ["Ge", 0.6396, 0.8741, 0.0426], ["Ge", 0.8881, 0.6346, 0.044], ["Ge", 0.9739, 0.2657, 0.9942], ["Ge", 0.2837, 0.998, 0.0073], ["Ge", 0.9936, 0.7929, 0.9992], ["Ge", 0.2971, 0.49, 0.9767], ["Ge", 0.5257, 0.2112, 0.0102], ["Ge", 0.7718, 0.002, 0.996], ["Ge", 0.48, 0.7822, 0.9996], ["Ge", 0.7625, 0.4897, 0.007], ["Zr", 0.9814, 0.6381, 0.7504], ["Zr", 0.6568, 0.4278, 0.6222], ["O", 0.8929, 0.646, 0.8195], ["Zr", 0.0079, 0.547, 0.8541], ["Zr", 0.2385, 0.6448, 0.5797], ["O", 0.5472, 0.9902, 0.8902], ["O", 0.4291, 0.5676, 0.7728], ["O", 0.6871, 0.517, 0.8741], ["O", 0.2096, 0.0197, 0.6576], ["O", 0.8839, 0.8993, 0.8692], ["O", 0.5266, 0.7454, 0.945], ["O", 0.5076, 0.5604, 0.5054], ["O", 0.7688, 0.0362, 0.9368], ["O", 0.6668, 0.8556, 0.8031], ["O", 0.9308, 0.6602, 0.6388], ["Zr", 0.1105, 0.1602, 0.6394], ["Zr", 0.3404, 0.2322, 0.7538], ["O", 0.8129, 0.5124, 0.585], ["Zr", 0.4399, 0.8507, 0.8928], ["Zr", 0.5508, 0.5773, 0.9138], ["Zr", 0.8917, 0.0129, 0.5647], ["O", 0.3994, 0.7027, 0.5896], ["O", 0.0312, 0.4792, 0.7217], ["O", 0.1967, 0.226, 0.5053], ["O", 0.3176, 0.6984, 0.8176], ["O", 0.4323, 0.4728, 0.8714], ["O", 0.6939, 0.1188, 0.8459], ["O", 0.7205, 0.2808, 0.9139], ["O", 0.5994, 0.5915, 0.596], ["O", 0.4607, 0.8819, 0.6559], ["Zr", 0.6179, 0.215, 0.7194], ["O", 0.5796, 0.296, 0.6623], ["O", 0.5246, 0.7016, 0.8653], ["O", 0.0285, 0.0061, 0.5215], ["O", 0.7864, 0.207, 0.7006], ["O", 0.8497, 0.3871, 0.4879], ["O", 0.3402, 0.4201, 0.6592], ["Zr", 0.728, 0.457, 0.8096], ["Zr", 0.8109, 0.1421, 0.7948], ["O", 0.8547, 0.8485, 0.5843], ["Zr", 0.2755, 0.5229, 0.8041], ["O", 0.1846, 0.9593, 0.8316], ["O", 0.6494, 0.0651, 0.7608], ["O", 0.1183, 0.6849, 0.876], ["P", 0.1745, 0.6993, 0.921], ["O", 0.7131, 0.06, 0.58], ["O", 0.1832, 0.1957, 0.7812], ["O", 0.8371, 0.5087, 0.754], ["Zr", 0.1964, 0.8121, 0.7931], ["O", 0.5032, 0.3286, 0.5876], ["O", 0.9464, 0.2573, 0.7739], ["Zr", 0.8585, 0.8281, 0.8136], ["O", 0.7259, 0.3038, 0.7694], ["O", 0.8248, 0.7468, 0.7386], ["O", 0.9758, 0.1883, 0.9446], ["O", 0.0306, 0.3047, 0.5905], ["Zr", 0.3415, 0.9675, 0.6911], ["O", 0.4537, 0.2455, 0.8771], ["O", 0.8689, 0.19, 0.5282], ["Zr", 0.7137, 0.6084, 0.716], ["O", 0.5183, 0.0459, 0.5238], ["O", 0.2795, 0.881, 0.7431], ["O", 0.6475, 0.597, 0.7821], ["Zr", 0.8866, 0.3642, 0.5593], ["Zr", 0.9292, 0.0437, 0.9045], ["Zr", 0.407, 0.2518, 0.6409], ["O", 0.1317, 0.4195, 0.8372], ["O", 0.7015, 0.5361, 0.9556], ["O", 0.3726, 0.3693, 0.4813], ["Zr", 0.7092, 0.8959, 0.7329], ["O", 0.074, 0.7076, 0.6972], ["Zr", 0.0702, 0.254, 0.821], ["O", 0.2106, 0.5768, 0.9382], ["O", 0.85, 0.9771, 0.7732], ["O", 0.2219, 0.7041, 0.5191], ["O", 0.4835, 0.336, 0.7368], ["O", 0.6071, 0.8117, 0.5921], ["O", 0.3931, 0.9069, 0.9801], ["O", 0.8602, 0.8851, 0.4876], ["Zr", 0.1773, 0.3384, 0.5541], ["O", 0.2585, 0.4362, 0.7436], ["O", 0.0398, 0.4504, 0.5236], ["O", 0.4338, 0.1211, 0.7917], ["Zr", 0.6042, 0.9715, 0.6212], ["Zr", 0.5104, 0.7218, 0.7965], ["P", 0.1949, 0.0209, 0.8754], ["Zr", 0.1624, 0.4065, 0.6866], ["O", 0.5765, 0.7682, 0.7313], ["O", 0.9051, 0.9057, 0.9767], ["O", 0.6472, 0.243, 0.499], ["O", 0.3735, 0.6563, 0.6826], ["O", 0.2657, 0.4807, 0.5669], ["O", 0.4741, 0.2109, 0.9547], ["O", 0.7736, 0.4556, 0.6765], ["Zr", 0.4191, 0.5018, 0.7104], ["O", 0.7101, 0.7145, 0.5229], ["O", 0.0989, 0.9772, 0.9062], ["O", 0.8775, 0.4083, 0.8465], ["O", 0.4416, 0.8808, 0.8254], ["O", 0.2481, 0.2398, 0.6914], ["O", 0.1248, 0.6142, 0.7903], ["Zr", 0.511, 0.7057, 0.6476], ["O", 0.4468, 0.5099, 0.9607], ["O", 0.957, 0.5287, 0.9139], ["O", 0.4242, 0.8272, 0.4959], ["O", 0.9815, 0.0684, 0.6143], ["Zr", 0.5359, 0.6942, 0.5429], ["P", 0.4591, 0.3555, 0.8473], ["Zr", 0.3117, 0.2072, 0.9247], ["O", 0.128, 0.5505, 0.6405], ["O", 0.3553, 0.3476, 0.8145], ["Zr", 0.781, 0.6987, 0.5992], ["O", 0.6384, 0.1151, 0.9897], ["O", 0.1826, 0.1594, 0.8725], ["O", 0.8623, 0.3822, 0.9811], ["Zr", 0.5943, 0.192, 0.559], ["O", 0.319, 0.0087, 0.8945], ["O", 0.1266, 0.7521, 0.6171], ["Zr", 0.626, 0.1414, 0.9173], ["Zr", 0.8096, 0.4307, 0.9115], ["O", 0.2403, 0.1092, 0.9708], ["O", 0.0227, 0.8097, 0.7821], ["O", 0.027, 0.2846, 0.6782], ["Zr", 0.8815, 0.3477, 0.7161], ["O", 0.7344, 0.2988, 0.5873], ["O", 0.4908, 0.105, 0.611], ["O", 0.5713, 0.5434, 0.6802], ["O", 0.7051, 0.7184, 0.6605], ["O", 0.2655, 0.3565, 0.9476], ["P", 0.0609, 0.6708, 0.649], ["O", 0.0844, 0.7518, 0.953], ["O", 0.2834, 0.7753, 0.9159], ["O", 0.2477, 0.2334, 0.6035], ["Zr", 0.5553, 0.0212, 0.8185], ["O", 0.9409, 0.138, 0.8478], ["O", 0.5772, 0.3592, 0.8254], ["O", 0.438, 0.1214, 0.7016], ["O", 0.6829, 0.9837, 0.6782]]}, "structure_after_r2scan": {"lattice_angstrom": [[11.361, 0.0, 0.0], [0.0, 11.361, 0.0], [0.0, 0.0, 30.599]], "sites_fractional": [["Ge", 0.9862, 0.965, 0.467], ["Ge", 0.272, 0.263, 0.4564], ["Ge", 0.9793, 0.4606, 0.4652], ["Ge", 0.2852, 0.7486, 0.4674], ["Ge", 0.4845, 0.9706, 0.4723], ["Ge", 0.7797, 0.2338, 0.4737], ["Ge", 0.486, 0.4644, 0.456], ["Ge", 0.7653, 0.7592, 0.4681], ["Ge", 0.1224, 0.3665, 0.4144], ["Ge", 0.3802, 0.1085, 0.4195], ["Ge", 0.1381, 0.866, 0.423], ["Ge", 0.3771, 0.6121, 0.4148], ["Ge", 0.6442, 0.3541, 0.4183], ["Ge", 0.8829, 0.1107, 0.4198], ["Ge", 0.6246, 0.8691, 0.4217], ["Ge", 0.8783, 0.6189, 0.4223], ["Ge", 0.9947, 0.2427, 0.3705], ["Ge", 0.2475, 0.9973, 0.3722], ["Ge", 0.0039, 0.7468, 0.3744], ["Ge", 0.2432, 0.4989, 0.3695], ["Ge", 0.5021, 0.2465, 0.3723], ["Ge", 0.7468, 0.9972, 0.373], ["Ge", 0.499, 0.7489, 0.3718], ["Ge", 0.7468, 0.4986, 0.3723], ["Ge", 0.125, 0.125, 0.3249], ["Ge", 0.375, 0.375, 0.3249], ["Ge", 0.125, 0.625, 0.3249], ["Ge", 0.375, 0.875, 0.3249], ["Ge", 0.625, 0.125, 0.3249], ["Ge", 0.875, 0.375, 0.3249], ["Ge", 0.625, 0.625, 0.3249], ["Ge", 0.875, 0.875, 0.3249], ["Ge", 0.0, 0.0, 0.2785], ["Ge", 0.25, 0.25, 0.2785], ["Ge", 0.0, 0.5, 0.2785], ["Ge", 0.25, 0.75, 0.2785], ["Ge", 0.5, 0.0, 0.2785], ["Ge", 0.75, 0.25, 0.2785], ["Ge", 0.5, 0.5, 0.2785], ["Ge", 0.75, 0.75, 0.2785], ["Ge", 0.125, 0.375, 0.2321], ["Ge", 0.375, 0.125, 0.2321], ["Ge", 0.125, 0.875, 0.2321], ["Ge", 0.375, 0.625, 0.2321], ["Ge", 0.625, 0.375, 0.2321], ["Ge", 0.875, 0.125, 0.2321], ["Ge", 0.625, 0.875, 0.2321], ["Ge", 0.875, 0.625, 0.2321], ["Ge", 0.0, 0.25, 0.1856], ["Ge", 0.25, 0.0, 0.1856], ["Ge", 0.0, 0.75, 0.1856], ["Ge", 0.25, 0.5, 0.1856], ["Ge", 0.5, 0.25, 0.1856], ["Ge", 0.75, 0.0, 0.1856], ["Ge", 0.5, 0.75, 0.1856], ["Ge", 0.75, 0.5, 0.1856], ["Ge", 0.125, 0.125, 0.1392], ["Ge", 0.375, 0.375, 0.1392], ["Ge", 0.125, 0.625, 0.1392], ["Ge", 0.375, 0.875, 0.1392], ["Ge", 0.625, 0.125, 0.1392], ["Ge", 0.875, 0.375, 0.1392], ["Ge", 0.625, 0.625, 0.1392], ["Ge", 0.875, 0.875, 0.1392], ["Ge", 0.0002, 0.0049, 0.0921], ["Ge", 0.2426, 0.2567, 0.0915], ["Ge", 0.0084, 0.4985, 0.0881], ["Ge", 0.2496, 0.7481, 0.0916], ["Ge", 0.5125, 0.9908, 0.0949], ["Ge", 0.7479, 0.2507, 0.0933], ["Ge", 0.4927, 0.5075, 0.0911], ["Ge", 0.7525, 0.7487, 0.0911], ["Ge", 0.1345, 0.38, 0.034], ["Ge", 0.3804, 0.1207, 0.0574], ["Ge", 0.1315, 0.8835, 0.0464], ["Ge", 0.3653, 0.6256, 0.0398], ["Ge", 0.618, 0.3752, 0.0481], ["Ge", 0.8749, 0.1318, 0.046], ["Ge", 0.6361, 0.876, 0.0421], ["Ge", 0.8843, 0.6348, 0.0424], ["Ge", 0.9688, 0.2681, 0.9936], ["Ge", 0.2807, 0.9986, 0.006], ["Ge", 0.9895, 0.7935, 0.9971], ["Ge", 0.2856, 0.4868, 0.9776], ["Ge", 0.5201, 0.2123, 0.0096], ["Ge", 0.7678, 0.0027, 0.9964], ["Ge", 0.4764, 0.7837, 0.9996], ["Ge", 0.7577, 0.49, 0.006], ["Zr", 0.9726, 0.6435, 0.7487], ["Zr", 0.6615, 0.439, 0.6232], ["O", 0.8879, 0.6524, 0.8179], ["Zr", 0.9981, 0.5471, 0.8522], ["Zr", 0.2292, 0.6431, 0.5768], ["O", 0.5367, 0.9928, 0.8903], ["O", 0.4177, 0.5739, 0.7677], ["O", 0.676, 0.5144, 0.8725], ["O", 0.1988, 0.0138, 0.6599], ["O", 0.8754, 0.9063, 0.8674], ["O", 0.5212, 0.7457, 0.9447], ["O", 0.5072, 0.5599, 0.5017], ["O", 0.7619, 0.0362, 0.937], ["O", 0.658, 0.8631, 0.8018], ["O", 0.9213, 0.6699, 0.634], ["Zr", 0.1015, 0.1543, 0.6428], ["Zr", 0.3322, 0.2291, 0.751], ["O", 0.8059, 0.5159, 0.5839], ["Zr", 0.4315, 0.8509, 0.8938], ["Zr", 0.5414, 0.5782, 0.9128], ["Zr", 0.883, 0.023, 0.5638], ["O", 0.3919, 0.6988, 0.5846], ["O", 0.0202, 0.4842, 0.7205], ["O", 0.1929, 0.2304, 0.5042], ["O", 0.3123, 0.698, 0.8174], ["O", 0.4221, 0.4779, 0.8661], ["O", 0.6832, 0.1207, 0.8463], ["O", 0.7165, 0.2775, 0.912], ["O", 0.5929, 0.5923, 0.5939], ["O", 0.4536, 0.8789, 0.6535], ["Zr", 0.6091, 0.2125, 0.7132], ["O", 0.564, 0.3054, 0.6566], ["O", 0.5172, 0.704, 0.8649], ["O", 0.0174, 0.0061, 0.5204], ["O", 0.7712, 0.2275, 0.691], ["O", 0.8424, 0.3849, 0.4836], ["O", 0.3252, 0.4169, 0.6565], ["Zr", 0.7165, 0.4578, 0.8079], ["Zr", 0.7989, 0.1466, 0.7957], ["O", 0.8404, 0.8575, 0.5818], ["Zr", 0.2693, 0.5244, 0.8018], ["O", 0.174, 0.9591, 0.8307], ["O", 0.6402, 0.0736, 0.761], ["O", 0.1192, 0.6715, 0.8753], ["P", 0.164, 0.6976, 0.9216], ["O", 0.7029, 0.0638, 0.5795], ["O", 0.1743, 0.195, 0.7788], ["O", 0.8251, 0.5152, 0.7531], ["Zr", 0.1897, 0.8111, 0.7926], ["O", 0.4677, 0.3109, 0.5791], ["O", 0.9375, 0.2552, 0.7716], ["Zr", 0.8519, 0.8346, 0.812], ["O", 0.7202, 0.3043, 0.7658], ["O", 0.8146, 0.7542, 0.7368], ["O", 0.9696, 0.193, 0.9433], ["O", 0.0096, 0.3081, 0.5876], ["Zr", 0.336, 0.9617, 0.6908], ["O", 0.4428, 0.2509, 0.8754], ["O", 0.8546, 0.1913, 0.5256], ["Zr", 0.7016, 0.6191, 0.7157], ["O", 0.5065, 0.039, 0.522], ["O", 0.2787, 0.8728, 0.7432], ["O", 0.6361, 0.6002, 0.7817], ["Zr", 0.8713, 0.366, 0.555], ["Zr", 0.9209, 0.0492, 0.904], ["Zr", 0.3956, 0.2535, 0.6333], ["O", 0.1204, 0.4207, 0.8332], ["O", 0.6922, 0.5327, 0.9545], ["O", 0.3733, 0.3699, 0.4766], ["Zr", 0.6973, 0.9044, 0.7328], ["O", 0.0594, 0.7118, 0.6943], ["Zr", 0.0631, 0.2537, 0.8187], ["O", 0.1874, 0.5836, 0.9467], ["O", 0.8409, 0.9841, 0.7716], ["O", 0.2157, 0.6989, 0.5156], ["O", 0.4758, 0.3325, 0.733], ["O", 0.5969, 0.8133, 0.5882], ["O", 0.3896, 0.9074, 0.9784], ["O", 0.8575, 0.8798, 0.4825], ["Zr", 0.1599, 0.3363, 0.5534], ["O", 0.25, 0.4384, 0.7408], ["O", 0.0289, 0.4514, 0.5207], ["O", 0.4203, 0.1181, 0.7913], ["Zr", 0.5974, 0.9712, 0.6203], ["Zr", 0.5001, 0.7239, 0.7961], ["P", 0.1862, 0.0222, 0.8742], ["Zr", 0.1504, 0.4073, 0.685], ["O", 0.5682, 0.7744, 0.7314], ["O", 0.8981, 0.9073, 0.9766], ["O", 0.6356, 0.2291, 0.4952], ["O", 0.361, 0.6507, 0.6763], ["O", 0.2501, 0.4776, 0.5658], ["O", 0.4668, 0.2151, 0.9539], ["O", 0.7704, 0.4721, 0.675], ["Zr", 0.4089, 0.4989, 0.7065], ["O", 0.706, 0.7141, 0.5204], ["O", 0.0891, 0.9824, 0.9052], ["O", 0.8661, 0.4098, 0.8438], ["O", 0.4328, 0.8818, 0.8259], ["O", 0.2323, 0.2384, 0.6909], ["O", 0.12, 0.6199, 0.787], ["Zr", 0.4996, 0.7045, 0.6431], ["O", 0.431, 0.5095, 0.9559], ["O", 0.9461, 0.5291, 0.9115], ["O", 0.4195, 0.8222, 0.4914], ["O", 0.971, 0.0701, 0.6147], ["Zr", 0.5293, 0.6953, 0.5384], ["P", 0.4489, 0.3575, 0.8443], ["Zr", 0.3039, 0.2101, 0.9238], ["O", 0.113, 0.5514, 0.6388], ["O", 0.3471, 0.3483, 0.8107], ["Zr", 0.7708, 0.7064, 0.5964], ["O", 0.6298, 0.1141, 0.9889], ["O", 0.1765, 0.1605, 0.8702], ["O", 0.8569, 0.3834, 0.9795], ["Zr", 0.5804, 0.1873, 0.5551], ["O", 0.3092, 0.0064, 0.8935], ["O", 0.1211, 0.7524, 0.6148], ["Zr", 0.6183, 0.1406, 0.9177], ["Zr", 0.7999, 0.43, 0.9104], ["O", 0.2347, 0.1096, 0.9696], ["O", 0.0149, 0.8144, 0.7801], ["O", 0.0142, 0.288, 0.6778], ["Zr", 0.872, 0.3535, 0.7162], ["O", 0.711, 0.3099, 0.5819], ["O", 0.4818, 0.0989, 0.6105], ["O", 0.5635, 0.5488, 0.6789], ["O", 0.6919, 0.7288, 0.6583], ["O", 0.252, 0.36, 0.9434], ["P", 0.0503, 0.6737, 0.6463], ["O", 0.0652, 0.7637, 0.946], ["O", 0.2759, 0.7695, 0.9165], ["O", 0.2254, 0.2275, 0.603], ["Zr", 0.5435, 0.0239, 0.8185], ["O", 0.9317, 0.1431, 0.8471], ["O", 0.5676, 0.3575, 0.8224], ["O", 0.4253, 0.1161, 0.7016], ["O", 0.6628, 0.0025, 0.68]]}, "definitions": "The barrier for holes is the channel's valence edge less the insulator's, and that for electrons is the insulator's conduction edge less the channel's. By our own rule, the glass's valence edge passes over one filled level for every 20 anions, which in oxides usually puts it 0.2 to 0.7 eV under the highest, and with nitrogen can put it further. Its conduction edge passes over up to as many empty levels that are spread over fewer than ten atoms.", "run_times": ["r²SCAN and HSE06 on the channel's crystal in our DFT code (8 atoms): 44 s on 16 vCPUs (Intel Xeon).", "melt, quench and vibrations of the glass with PET-MAD, 6 runs (107 atoms): 3,050 to 3,135 s each on 4 vCPUs (AMD EPYC).", "r²SCAN relaxation of the glass in our DFT code, 6 runs (107 atoms): 244 to 1,217 s each on 16 vCPUs (AMD EPYC, Intel Xeon).", "levels of the glass in our DFT code, once with HSE06 and twice with dielectric-dependent PBE0, 6 runs (107 atoms): 232 to 484 s each on 16 vCPUs (AMD EPYC, Intel Xeon).", "melt and quench of the insulator on the channel with PET-MAD, 10 runs (226 atoms): 833 to 1,445 s each on 16 vCPUs (AMD EPYC).", "r²SCAN relaxation of the stack in our DFT code, 10 runs (226 atoms): 252 to 714 s each on 16 vCPUs (AMD EPYC, Intel Xeon)."]}